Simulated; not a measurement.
{"material": "amorphous Zr₅₆B₂₅Ir₁₄Si₅", "nominal_atomic_percent": {"B": 25.0, "Ir": 14.0, "Si": 5.0, "Zr": 56.0}, "how_its_cells_were_made": "The learned potential PET-MAD-S 1.6 cooled 6 melts of about 100 atoms (starting temperature 4100 to 4400 K) at 110 to 120 K/ps, with its pressure corrected to DFT's, to 45% of their starting temperature, and then to 300 K in a few ps. VASP, in r²SCAN at one k-point, without spin, then relaxed each glass's atoms and volume at 0 K. So fast a quench leaves more disorder than a real glass has, and the composition may really crystallise or unmix.", "cell": "Number 6 of 6. One cell's values scatter about the glass's.", "atoms_in_the_cell": {"B": 26, "Ir": 14, "Si": 5, "Zr": 57}, "structure": {"method": "A learned potential's quench, relaxed in r²SCAN by VASP.", "cubic_cell_side_angstrom": 12.091, "positions_angstrom": {"B": [[8.67, 1.17, 5.37], [3.45, 1.14, 7.61], [2.5, 0.31, 8.82], [0.75, 8.59, 5.19], [4.87, 6.67, 10.35], [8.51, 9.8, 6.1], [0.01, 10.36, 9.43], [0.2, 8.69, 3.55], [6.19, 0.58, 11.61], [9.7, 9.06, 0.92], [2.05, 1.4, 11.82], [11.16, 5.07, 0.73], [10.57, 10.71, 10.27], [9.45, 5.45, 1.05], [1.31, 10.55, 1.38], [1.48, 11.09, 8.78], [11.87, 9.89, 4.69], [5.09, 6.84, 5.21], [1.46, 1.52, 3.52], [4.82, 11.25, 11.8], [6.42, 11.07, 10.91], [8.66, 6.23, 5.5], [7.45, 11.5, 0.29], [0.59, 2.73, 2.59], [6.13, 10.21, 0.39], [8.53, 9.98, 4.37]], "Ir": [[3.2, 7.63, 11.57], [11.79, 3.71, 6.33], [8.55, 7.93, 7.37], [0.97, 6.76, 4.05], [4.23, 1.39, 12.04], [7.77, 1.71, 0.64], [7.83, 0.72, 7.27], [1.39, 8.56, 1.81], [8.64, 7.28, 0.26], [5.35, 4.76, 9.14], [5.49, 5.02, 1.94], [0.57, 4.8, 2.22], [3.27, 5.88, 5.53], [6.55, 1.86, 4.66]], "Si": [[5.39, 7.32, 3.14], [4.35, 10.85, 4.05], [5.81, 2.55, 10.46], [7.12, 3.17, 2.6], [0.14, 6.31, 9.29]], "Zr": [[6.57, 5.5, 6.71], [11.18, 1.86, 4.37], [7.41, 4.4, 0.07], [3.63, 1.31, 5.04], [6.73, 11.38, 5.24], [3.22, 8.43, 4.62], [8.03, 0.6, 10.02], [4.96, 4.08, 4.34], [0.65, 3.32, 11.93], [7.98, 5.99, 3.01], [10.85, 10.34, 2.59], [6.92, 8.26, 5.19], [4.48, 7.45, 7.63], [10.02, 2.68, 10.88], [4.0, 9.6, 1.57], [5.62, 0.35, 2.05], [9.87, 11.93, 0.27], [3.1, 3.82, 7.1], [7.23, 6.92, 9.6], [10.9, 7.2, 1.99], [4.99, 9.2, 10.38], [5.66, 2.26, 7.41], [10.11, 2.0, 7.49], [8.5, 3.58, 5.21], [2.75, 5.67, 9.42], [10.08, 5.61, 10.8], [11.83, 9.44, 11.82], [3.44, 10.73, 7.11], [0.96, 6.38, 11.89], [0.45, 9.99, 6.96], [1.12, 1.04, 6.9], [8.35, 9.63, 10.96], [9.92, 5.51, 7.5], [1.61, 11.11, 3.85], [10.0, 3.34, 1.91], [3.01, 2.71, 1.92], [10.24, 8.2, 5.1], [7.71, 9.63, 2.17], [6.05, 7.39, 0.46], [3.0, 2.44, 9.78], [10.22, 11.42, 5.42], [1.69, 3.82, 4.54], [2.99, 6.24, 2.22], [0.11, 0.67, 10.08], [0.5, 0.64, 1.37], [0.28, 3.66, 8.84], [8.58, 0.58, 3.02], [7.91, 3.69, 9.0], [10.87, 5.25, 4.42], [4.91, 0.11, 9.43], [10.66, 8.35, 9.02], [4.25, 4.67, 11.79], [9.67, 10.88, 8.06], [0.99, 6.71, 6.76], [2.48, 11.21, 11.19], [6.83, 9.99, 8.16], [1.8, 8.6, 9.35]]}}, "density": {"method": "The volume that VASP's r²SCAN gave after the learned potential's quench.", "known_error": "Against 31 measured amorphous metals it was 3% high on average, and its root-mean-square error in a change was 9%.", "g_per_cm3": 7.81}, "resistivity": {"method": "Calculated by the Kubo–Greenwood formula, in r²SCAN without spin, by our plane-wave PAW DFT code, at 500 eV on a shifted 3×3×3 mesh. The formula's delta function is broadened to a half-width of 0.1 eV at 1/e of its height. The conductivity is averaged over the axes. The structure is VASP's relaxed one, with no thermal motion, so the temperature enters only by the Fermi function. Spin–orbit coupling, localisation beyond the cell, and a real sample's impurities, voids and surfaces are left out.", "known_error": "It narrowly missed our bar on 93 measured amorphous metals with under 40% of Mn, Fe and Co. It was about 10% low on average, and the root-mean-square error of the logarithm was 26% (32% among films), against 53% for one constant. By a split made afterwards, the 71 that are based on transition metals give 21% against 28%, with 83% of clearly different pairs in the right order, where our bar is 85%. All ten that measure over 300 µΩ cm came out at 0.4 to 0.7 of that. Only one of the 93 held nitrogen, and none was a boride or phosphide of an early transition metal.", "cautions": ["Some of these results are doubtful; see the notes after them."], "at_300_k_microohm_cm": 217.0, "at_other_broadenings_microohm_cm": {"0.05 eV": 230.0, "0.2 eV": 201.0, "0.4 eV": 192.0}, "notes_on_the_results": {"cautions": ["In this cell, the program found no broadening at which the conductivity is level at 300 K.", "The ten checked alloys that were calculated at over 200 µΩ cm came out at 0.5 to 1.4 of their measured values, and mostly too low."]}}, "density_of_states": {"method": "Our sums over the same levels, in r²SCAN without spin, by our plane-wave PAW DFT code, each broadened by exp(−x²/s²) with s = 0.15 eV, and counting both spins.", "known_error": "It wasn't checked against measurements. A measured Sommerfeld coefficient is larger than the bare one, by the electrons' coupling to vibrations and spins.", "at_the_fermi_level_per_ev_and_atom": 0.65}, "run_times": ["r²SCAN ground state and Kubo–Greenwood sums in our DFT code (102 atoms): 234 s on 16 vCPUs (AMD EPYC)."]}